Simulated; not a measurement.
{"formula": "CePO4", "space_group": "P2_1/c", "property": "band gap", "method": {"name": "HSE06, without phonons or spin–orbit coupling", "program": "dft", "known_error": "We have no test on such magnets, and in our tests on 44 magnetic insulators of 3d metals HSE06 missed the measured gap by 0.7 eV on average."}, "notes": ["Coordinates of k are in the reciprocal axes of the conventional cell.", "The remaining notes are on the crystal's structure and ground state.", "r²SCAN+U can choose the wrong magnetic order, or give one to a crystal that really has none."], "caution": "The crystal's structure or ground state is in some doubt; see the notes after the results.", "values": {"band_gap_eV": 4.64, "gap_type": "direct", "valence_top_at": "zone-boundary point k = (0.5, 0, 0)", "conduction_bottom_at": "zone-boundary point k = (0.5, 0, 0)", "least_direct_gap_eV": 4.64, "sizes_of_the_largest_moments_within_atomic_spheres_μB": {"Ce": 0.95}}, "structure": {"cell": {"a": 6.479, "b": 7.048, "c": 8.224, "beta": 126.28}, "sites": [["Ce", "4e", 0.1841, 0.1593, 0.2846], ["P", "4e", 0.3069, 0.6632, 0.1946], ["O", "4e", 0.1158, 0.6689, 0.6173], ["O", "4e", 0.1926, 0.5067, 0.2495], ["O", "4e", 0.3318, 0.6059, 0.0261], ["O", "4e", 0.4186, 0.2141, 0.1284]], "relaxed_in": "r²SCAN+U (U = 1 eV on Ce)", "starting_structure": "a calculated one from the Materials Project"}, "ground_state": {"method": "r²SCAN+U", "program": "dft", "energy_above_hull_meV_per_atom": 0, "band_gap_eV": 1.93, "magnetic_order": "ferromagnetic", "kind_of_order_is_decided_in_this_method": false}, "notes_on_the_results": {"notes": ["Both edges belong to the majority spin.", "The valence bands are as high at the zone-boundary point k = (0.5, 0.5, 0), to within 0.01 eV.", "The remaining notes are on the crystal's structure and ground state.", "The crystal's relaxation moved far from the starting structure.", "One compound that might be among its lowest competing phases, Ce₁₆O₂₇ (from the Materials Project, space group P1, with 86 atoms in its primitive cell), went uncalculated, so the energy above the hull may be too low.", "The magnetic order is undecided, since the lowest states are too close to rank with confidence.", "The gap depends on the order: in r²SCAN+U and on the same k-points, another state, with opposed spins and no net moment, has a gap that is 0.07 eV wider."]}, "run_times": {"this_property": ["HSE06 single point with band energies (24 atoms, 24 k-points, bands at 5 k-points, spin-polarised): 16 min on 16 vCPUs (AMD EPYC)."]}}